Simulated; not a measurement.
{"formula": "YFe2Al9", "space_group": "I4_1/amd", "property": "Bader charges", "method": {"name": "r²SCAN, with Bader's analysis of an all-electron density by linearised augmented plane waves (LAPW), on the structure that was relaxed by PAW", "program": "The DFT code, after a first analysis in the DFT code", "known_error": "LAPW is used since a transition metal here has several Al neighbours, and the boundary between them is sensitive to the density near Al. We give no figure for LAPW's own error, and these values are for one functional, one volume and one k-mesh, and for its default basis."}, "notes": ["Sites are numbered by element in the order of the structure's list, and are given only where an element's atoms differ by 0.05 e or more.", "A range is over the atoms of one site, which the magnetic order or its distortion makes unlike.", "A Bader charge is not an oxidation state: in a salt it's usually smaller, and in an alloy it also counts how the atoms share the space.", "Our own script averages the atoms' charges, and gives any maximum of the density on a bond between two like atoms of a non-metal or metalloid to those atoms.", "Electrons between the atoms, as in an electride, count as an atom's unless the density has a maximum there.", "The remaining notes are on the crystal's structure and ground state.", "r²SCAN puts the magnetic metals Cr, Fe and Co too low in energy beside many of their compounds, so one that has been made can seem unstable, most of all where that element is among its competing phases.", "r²SCAN can give a metal moments that are too large, or that the real one lacks, and can choose the wrong order."], "caution": "The crystal's structure or ground state is in some doubt; see the notes after the results.", "structure": {"origin_choice": 2, "cell": {"a": 10.562, "c": 6.736}, "sites": [["Y", "4a", 0, 0.75, 0.125], ["Fe", "8d", 0, 0, 0.5], ["Al", "4b", 0, 0.25, 0.375], ["Al", "32i", 0.1228, 0.0519, 0.1919]], "relaxed_in": "r²SCAN", "starting_structure": "a calculated one from the Alexandria database"}, "values": {"mean_charges_e": {"Y": 1.61, "Fe": -4.52, "Al": 0.83}, "charges_of_unlike_sites_e": {"Fe": {"from": -4.6, "to": -4.44}, "Al1": 0.9, "Al2": 0.82}, "mean_basin_volumes_Å3": {"Y": 16.8, "Fe": 31.3, "Al": 12.1}}, "ground_state": {"method": "r²SCAN", "program": "dft", "energy_above_hull_meV_per_atom": 67, "magnetic_order": "antiferromagnetic", "kind_of_order_is_decided_in_this_method": false}, "notes_on_the_results": {"notes": ["No other run in this record confirms LAPW's figures.", "The LAPW run was spin-polarised, and its cell of 48 atoms ended with an absolute magnetisation of 13.78 μB, for the first analysis's 13.33.", "The remaining notes are on the crystal's structure and ground state.", "In its magnetic order, a distortion shifts atoms by up to 0.02 Å, which is averaged out in the structure that is given."]}, "run_times": {"this_property": ["r²SCAN single point with Bader charges (48 atoms, 128 k-points, spin-polarised): 7.1 min on 16 vCPUs (AMD EPYC).", "r²SCAN all-electron LAPW single point with Bader charges (48 atoms, 128 k-points, spin-polarised): 14 min on 16 vCPUs (Intel Xeon).", "Together these used 5.7 vCPU-hours."]}}